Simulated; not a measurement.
{"formula": "Y2NiPdAl4", "space_group": "Amm2", "property": "orbital make-up of the electronic states", "method": {"name": "r²SCAN, with Löwdin's projections of the states", "program": "our DFT code", "known_error": "In our tests on 61 crystals, our DFT code and VASP agreed within 0.05 eV on a centre and 1 point on a share nine times in ten, but another choice of orbitals often changes a share by 10 to 60% of itself, and typically moves a centre by 0.1 eV, or by 0.3 for an early metal's d and 0.7 for a metal's p."}, "notes": ["Our DFT code projects the states on free atoms' orbitals, made orthogonal by Löwdin's method, and our own script averages over energy, so counts and shares are approximate.", "A shell's centre is the mean energy of the middle 80% of its filled states, over all its element's atoms, and its marks are the means around their 10% and 90% points. Its count includes its share of the bonds, so a formally empty shell has one too.", "Energies are from the Fermi level, and states are counted down to −12 eV, or −17 for Y 4d and Al 3p. A shell may have gaps between its marks, so its centre is a mean and needn't be a level. Weight in a distant band can pull a mark far out, and the centre too.", "Densities of states are of both spins, and are converged to about 5%, except beside narrow peaks and in dips. Those at the Fermi level are averaged over about 0.1 eV, so beside a steep edge they take in its tail.", "The rest of the states lies in shells that aren't named, such as most elements' outer s, or in no orbital, as between the atoms. Most metals' empty p shells aren't projected on, so their neighbours' counts and shares take in part of that weight.", "The d shell of Y is wide enough to take in part of the neighbours' states, so its weight in the filled states and at the Fermi level can be too high."], "values": {"filled_shells": {"Y 4d": {"electrons_per_atom": 2.1, "centre_eV": -2.18, "lower_mark_eV": -5.8, "upper_mark_eV": -0.3}, "Ni 3d": {"electrons_per_atom": 8.9, "centre_eV": -2.11, "lower_mark_eV": -3.0, "upper_mark_eV": -1.2}, "Pd 4d": {"electrons_per_atom": 9.3, "centre_eV": -4.15, "lower_mark_eV": -5.4, "upper_mark_eV": -2.7}, "Al 3p": {"electrons_per_atom": 2.3, "centre_eV": -2.79, "lower_mark_eV": -6.3, "upper_mark_eV": -0.5}}, "states_at_the_fermi_level_per_eV_per_atom": 0.38, "mean_states_per_eV_per_atom_in_ranges_from_the_fermi_level": {"−1.5 to 0 eV": 0.6, "−0.3 to 0 eV": 0.53, "0 to 0.3 eV": 0.31, "0 to 1.5 eV": 0.46}, "shares_at_the_fermi_level_percent": {"Y 4d": 42, "Al 3p": 36, "Ni 3d": 8, "Pd 4d": 3, "the rest": 11}, "states_at_the_fermi_level_per_eV_per_atom_of_its_element": {"Y 4d": 0.64, "Ni 3d": 0.26, "Pd 4d": 0.1, "Al 3p": 0.27}}, "structure": {"cell": {"a": 6.92, "b": 4.129, "c": 10.339}, "sites": [["Y", "2a", 0, 0, 0], ["Y", "2b", 0.5, 0, 0.1246], ["Ni", "2a", 0, 0, 0.2745], ["Pd", "2b", 0.5, 0, 0.8467], ["Al", "4c", 0.1883, 0, 0.7168], ["Al", "4c", 0.2956, 0, 0.4038]], "relaxed_in": "r²SCAN", "starting_structure": "a calculated one from the Open Quantum Materials Database"}, "ground_state": {"method": "r²SCAN", "program": "our DFT code", "energy_above_hull_meV_per_atom": 9, "magnetic_order": "none"}, "notes_on_the_results": {"notes": ["Within 1.5 eV of the Fermi level the density of states, per eV and atom and averaged over about 0.1 eV, is highest (1.02) at +1.30 eV. Within 1.5 eV of the Fermi level it is lowest (0.23) at +0.55 eV."]}, "run_times": {"this_property": ["Our DFT code, r²SCAN single point with density of states (8 atoms, 405 k-points, 2,890-point k-mesh for the density of states): 32 s on 16 vCPUs (AMD EPYC)."]}}